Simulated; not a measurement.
{"formula": "Cs3NiF7", "space_group": "P4/mbm", "property": "electric field gradients and quadrupole couplings", "method": {"name": "r²SCAN+U (U = 2.4 eV on Ni)", "program": "our DFT code", "known_error": "In our tests on 74 crystals, none a known magnet or with a U, 83 quadrupole couplings lay typically 10% from the measured ones, but small ones can be far off, and in four salts with nearly degenerate d orbitals Fe's Mössbauer splittings were mostly 1.6 to 3 times too large."}, "notes": ["The gradients are for atoms at rest. Vzz is the tensor's principal value of largest size. A coupling is the size of eQVzz/h, for the isotope's tabulated quadrupole moment Q (Stone, IAEA, INDC(NDS)-0833, 2021). A site's number counts its element's sites in the structure's order.", "The gradient at Ni is less sure than the known error says. In our repeats of gradients over 0.3 × 10²¹ V/m² that passed our other checks, our DFT code's and VASP's sizes differed by over a quarter at 17 of 48 sites of Ni and 12 of 44 of Ir, against 4% of all others.", "The remaining notes are on the crystal's structure and ground state.", "In a compound of low-spin Fe, Co or Ni without moments, the gap in r²SCAN+U can be too wide as well as too narrow."], "values": {"sites": {"Cs1": {"Vzz_1e21_V_per_m2": -2.27, "asymmetry": 0.0, "Vzz_axis": "along c (towards a neighbouring F)", "isotope": "133Cs", "quadrupole_coupling_size_MHz": 0.188, "highest_NQR_line_MHz": 0.04}, "Cs2": {"Vzz_1e21_V_per_m2": 4.07, "asymmetry": 0.66, "Vzz_axis": "at right angles to c", "isotope": "133Cs", "quadrupole_coupling_size_MHz": 0.338, "highest_NQR_line_MHz": 0.069}, "Ni": {"Vzz_1e21_V_per_m2": -0.59, "asymmetry": 0.35, "isotope": "61Ni", "quadrupole_coupling_size_MHz": 2.32, "highest_NQR_line_MHz": 1.18}, "F1": {"Vzz_1e21_V_per_m2": 0.43, "asymmetry": 0.0}, "F2": {"Vzz_1e21_V_per_m2": 21.6, "asymmetry": 0.0}, "F3": {"Vzz_1e21_V_per_m2": 21.7, "asymmetry": 0.02}}}, "structure": {"cell": {"a": 8.281, "c": 6.197}, "sites": [["Cs", "2a", 0, 0, 0], ["Cs", "4h", 0.1915, 0.6915, 0.5], ["Ni", "2d", 0, 0.5, 0], ["F", "2b", 0, 0, 0.5], ["F", "4g", 0.1519, 0.6519, 0], ["F", "8k", 0.3927, 0.8927, 0.2039]], "relaxed_in": "r²SCAN+U (U = 2.4 eV on Ni)", "starting_structure": "a measured one from the Crystallography Open Database"}, "ground_state": {"method": "r²SCAN+U", "program": "our DFT code", "energy_above_hull_meV_per_atom": 0, "magnetic_order": "none"}, "run_times": {"this_property": ["Our DFT code, r²SCAN+U single point with electric field gradients (22 atoms, 96 k-points): 17 s on 4 vCPUs (AMD EPYC)."]}}